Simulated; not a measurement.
{"formula": "Zn17In2", "space_group": "R-3m", "property": "optical response and colour of a metal", "method": {"name": "r²SCAN", "program": "dft", "known_error": "In our tests on 21 metals, its reflectance near 633 nm missed the measured one by 4 percentage points in the median, but by 19 to 28 in copper, TiN and AuAl₂, and in an earlier test by 38 in VN."}, "notes": ["The spectrum is that of independent particles, without local fields or spin–orbit coupling. The free electrons' damping isn't calculated, but taken as 0.1 eV. The transitions between bands are smeared by 0.1 eV, and their lifetimes, which would smooth peaks and dips, are left out.", "A reflectance is a flat surface's at normal incidence, and the colour is that of its mirror reflection in daylight. They and ε are means over polarisations. The film is free-standing and has that mean ε, and the sunlight is AM1.5G. The sphere is far smaller than the wavelength, and a value for a range is a mean over photon energy.", "The lowest plasmon is taken as the first energy at which ε₁ rises through zero with an ε₂ under 2, or under 5 if that zero is sharp. The strongest peak of energy loss can lie far higher. Over 8 eV ε₁ often grazes zero, so the plasmon can be many eV wide, and another zero could have counted. Its energy hasn't been tested against measurement."], "structure": {"cell": {"a": 9.185, "c": 12.528}, "sites": [["Zn", "6c", 0, 0, 0.1075], ["Zn", "9d", 0.5, 0, 0.5], ["Zn", "18f", 0.2885, 0, 0], ["Zn", "18h", 0.1639, 0.8361, 0.4794], ["In", "6c", 0, 0, 0.3472]], "relaxed_in": "r²SCAN", "starting_structure": "a calculated one from the Alexandria database"}, "values": {"unscreened_plasma_energy_of_free_electrons_eV": 7.06, "least_unscreened_plasma_energy_over_polarisations_eV": 6.53, "polarisation_of_plasmon_and_onset": "across c", "lowest_plasmon_eV": 11.63, "interband_onset_eV": null, "reflectance_percent": {"450 nm": 88, "550 nm": 88, "633 nm": 86, "650 nm": 86}, "permittivity_at_633_nm": {"ε1": -42, "ε2": 26}, "interband_ε2": {"0.5 eV": 232, "0.75 eV": 119, "1 eV": 77, "1.25 eV": 61, "1.5 eV": 41, "2 eV": 24, "3 eV": 6.6, "5 eV": 1.5}, "plasmonic_quality_−ε1/ε2_at_633_nm": 1.6, "colour_CIELAB": {"L*": 95, "a*": 0, "b*": 0, "C*": 1}, "sunlight_absorbed_by_an_opaque_piece_percent": 13, "daylight_through_a_10_nm_film_percent": 11, "width_of_hyperbolic_range_eV": 0.0, "absorption_of_a_small_sphere_in_water_um2_per_um3": {"400 to 700 nm": 4.2, "700 to 1350 nm": 1.2}, "mean_interband_ε2_from_800_to_2500_nm": 93}, "ground_state": {"method": "r²SCAN", "program": "dft", "energy_above_hull_meV_per_atom": 71, "magnetic_order": "none"}, "notes_on_the_results": {"notes": ["The free electrons' plasma energy is 7.06 eV (7.3 across c and 6.5 along c). The plasmon is given for light polarised across c, where the crystal conducts best. With the transitions between bands, the lowest plasmon lies at 11.63 eV, where that polarisation's ε₁ rises through zero and ε₂, with the free electrons' part, is 0.65.", "For light polarised across c, the ε₂ of the transitions between bands is already over 1 at 0.3 eV, the lowest energy that is looked at, so no onset is given. A clear window, in which it stays under 1 just above the plasmon, is looked for only where the plasmon lies under 5 eV.", "At 633 nm, depending on the polarisation, it reflects 89% across c and 81% along c, a contrast of 7 points by the unrounded values.", "The absorption of a small sphere of it in water has no strong, clear peak between 0.5 and 5 eV, but rises to 71 μm² per μm³ by 5 eV. The sphere's plasmon needs ε₁ near −3.5 and a small ε₂."]}, "run_times": {"this_property": ["r²SCAN single point with independent-particle optics (19 atoms, 200 k-points, 209 bands, k·p interpolation between the k-points): 4.5 min on 4 vCPUs (Intel Xeon)."]}}